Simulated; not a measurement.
{"material": "Fm-3m ZrN(100) on P6₃/mmc Pt₂B(10-10)", "family": "joints between two conductors", "design": {"substrate": "Pt2B", "film": "ZrN", "fit": 1}, "method": "One abrupt interface between two stoichiometric slabs in vacuum, at 0 K, with the film strained to the substrate. Indices are on the axes of each space group's standard setting. Each crystal was relaxed beforehand in r²SCAN+rVV10 in VASP. The learned potential PET-MAD ranked its faces and endings, and with D3 chose the arrangement, and but for magnetic metals and some other magnets set the film's thinning and inner displacements and each slab's far face, which DFT holds as they are. r²SCAN+rVV10 in our DFT code (PAW, 480 eV, dipole correction) relaxed up to 6 Å on each side of the interface, and the same atoms of each slab alone, for up to three pairs of endings. The values are those of the pair with the highest work of separation less the cost of its two cuts, which is the potential's less what the bare slabs gain in DFT.", "check_against_measurements": {"summary": "The works were compared with published values for 30 pairs. The 6 pairs of solid elements, whose values rest on estimated surface energies, were 0.27 J/m² off (root mean square), but the 24 of a metal on a carbide, nitride or boride, mostly measured as liquid drops and then raised by 28% (the median by which the solid metals' calculated surface energies exceed their liquids' measured surface tensions), were 1.3 J/m² too high on average, and their differences hardly beat predicting none (1.15 against 1.26 J/m²). The work functions of 41 faces, nearly all of elements, were 0.31 eV off, and 0.11 eV too low on average. Works between other compounds, and the distance, are unchecked. About a fifth of the library was added after this comparison: most of its magnets, ordered alloys and semimetals, every crystal of over 24 atoms, and those with Pr, Nd or a noble gas.", "properties": {"work of separation": {"bar": "missed, with an error in a change of 1.18 J/m², against a bar of 0.45 and 1.44 for predicting no change", "least_change_taken_as_resolved": "1.45 J/m²"}, "contact potential": {"bar": "missed, with an error in a change of 0.41 eV, against a bar of 0.30 and 0.82 for predicting no change", "least_change_taken_as_resolved": "0.45 eV"}}}, "warnings": ["Nothing tests how far the two crystals would react in time, or whether this interface could be grown. Other faces, endings or oxygen contents can give very different values."], "caution": "Some of these results are doubtful; see the notes after them.", "substrate": {"formula": "Pt2B", "space_group": "P6_3/mmc", "lattice_lengths_A": [2.923, 2.923, 10.326], "face": "(10-10)", "cells_in_the_ending": 1, "outer_planes_before_relaxing": "Pt₂B, Pt₂B at 0.8 Å, Pt₂B at 2.5 Å", "on_the_relaxed_bare_face": "each element's outermost atom lies at a depth of 0.0 Å for B and 0.3 Å for Pt", "bare_work_function_eV": 5.49}, "film": {"formula": "ZrN", "space_group": "Fm-3m", "lattice_lengths_A": [4.58, 4.58, 4.58], "face": "(100)", "cells_in_the_ending": 1, "outer_planes_before_relaxing": "ZrN, ZrN at 2.3 Å", "on_the_relaxed_bare_face": "each element's outermost atom lies at a depth of 0.0 Å for N and 0.2 Å for Zr", "note": "The lattice lengths are the unstrained crystal's, and the bare levels the strained film's.", "bare_work_function_eV": 2.23}, "fit": "11 cells of ZrN(100) on 4 of Pt₂B(10-10), with [01-2] along [1-21-3], in 120.7 Å² and 252 atoms; the film is strained by +4.8% and −0.1% in the plane and −0.6% along its normal", "values": {"work_of_separation_J_per_m2": 2.6, "shortest_distance_across_A": 1.5, "contact_potential_eV": -3.26}, "standard_errors": {}, "definitions": {"work_of_separation_J_per_m2": "The energy to part the interface into two relaxed slabs, with the film still strained.", "shortest_distance_across_A": "The shortest distance between an atom of the substrate and one of the film.", "contact_potential_eV": "The film's work function less the substrate's, on the bare faces that join."}, "search": ["the learned potential PET-MAD, with D3's dispersion, relaxed 32 placings, and has a work of separation of 2.51 J/m² for this one", "Pt₂B ends, before relaxing and in one cell of its face, in Pt₂B, Pt₂B at 0.8 Å, Pt₂B at 2.5 Å", "ZrN ends, before relaxing and in one cell of its face, in ZrN, ZrN at 2.3 Å"], "other_endings": [], "bonding": "shortest distance across 1.50 Å (N–B, the film's atom first); contacts within 1.17 times their covalent radii and 0.7 Å of both atoms' shortest: N–B 0.8 per nm² at 1.50 Å, N–Pt 1.7 per nm² at 2.17–2.36 Å, Zr–Pt 19.0 per nm² at 2.65–3.43 Å, Zr–B 2.5 per nm² at 2.80–2.83 Å", "structure": {"cell_A": [[2.923, 10.326, 0.0], [-11.693, 0.0, 0.0], [0.0, 0.0, 38.4]], "symbols": "Pt Pt B Pt Pt B Pt Pt B Pt Pt B Pt Pt B Pt Pt B Pt Pt B Pt Pt B Pt Pt B Pt Pt B Pt Pt B Pt Pt B Pt Pt B Pt Pt B Pt Pt B Pt Pt B Pt Pt B Pt Pt B Pt Pt B Pt Pt B Pt Pt B Pt Pt B Pt Pt B Pt Pt B Pt Pt B Pt Pt B Pt Pt B Pt Pt B Pt Pt B Pt Pt B Pt Pt B Pt Pt B Pt Pt B Pt Pt B Pt Pt B Pt Pt B Pt Pt B Pt Pt B Pt Pt B Pt Pt B Zr N Zr N Zr N Zr N Zr N Zr N Zr N Zr N Zr N Zr N Zr N Zr N Zr N Zr N Zr N Zr N Zr N Zr N Zr N Zr N Zr N Zr N Zr N Zr N Zr N Zr N Zr N Zr N Zr N Zr N Zr N Zr N Zr N Zr N Zr N Zr N Zr N Zr N Zr N Zr N Zr N Zr N Zr N Zr N Zr N Zr N Zr N Zr N Zr N Zr N Zr N Zr N Zr N Zr N Zr N Zr N Zr N Zr N Zr N Zr N Zr N Zr N Zr N Zr N Zr N Zr N", "substrate_atoms": 120, "positions_from_the_learned_potential_A": [[-5.84, 3.95, 7.09], [-5.84, 1.16, 7.08], [-5.85, 7.72, 7.16], [-7.31, 6.33, 7.59], [-7.31, 9.11, 7.58], [-7.3, 2.56, 6.75], [-7.31, 4.0, 9.52], [-7.3, 1.15, 9.52], [-7.31, 7.74, 9.36], [-8.77, 6.38, 10.25], [-8.78, 9.11, 10.25], [-8.77, 2.58, 10.19], [-5.85, 3.97, 11.95], [-5.85, 1.2, 11.95], [-5.85, 7.74, 11.95], [-7.31, 6.36, 12.79], [-7.31, 9.13, 12.79], [-7.31, 2.58, 12.79], [-7.31, 3.95, 14.5], [-7.23, 1.21, 14.52], [-7.3, 7.73, 14.48], [-8.8, 6.34, 15.23], [-8.72, 9.14, 15.37], [-8.76, 2.54, 15.32], [-5.91, 4.07, 17.08], [-5.66, 1.34, 17.49], [-5.92, 8.08, 17.34], [-7.29, 6.48, 17.55], [-7.52, 9.29, 18.17], [-7.3, 2.56, 17.43], [-2.92, 3.95, 7.09], [-2.92, 1.16, 7.08], [-2.93, 7.72, 7.16], [-4.39, 6.33, 7.59], [-4.39, 9.11, 7.58], [-4.38, 2.56, 6.75], [-4.38, 4.0, 9.52], [-4.38, 1.15, 9.52], [-4.39, 7.74, 9.36], [-5.85, 6.38, 10.25], [-5.85, 9.11, 10.25], [-5.84, 2.58, 10.19], [-2.92, 3.97, 11.95], [-2.92, 1.2, 11.95], [-2.92, 7.74, 11.95], [-4.38, 6.36, 12.79], [-4.38, 9.13, 12.79], [-4.38, 2.58, 12.79], [-4.37, 3.94, 14.53], [-4.39, 1.22, 14.57], [-4.45, 7.76, 14.49], [-5.83, 6.3, 15.19], [-5.91, 9.09, 15.42], [-5.82, 2.6, 15.46], [-3.19, 4.0, 17.47], [-2.89, 1.28, 17.23], [-2.89, 7.73, 17.06], [-4.45, 6.44, 17.67], [-4.25, 9.25, 17.69], [-4.17, 2.48, 18.64], [0.0, 3.95, 7.09], [0.0, 1.16, 7.08], [-0.0, 7.72, 7.16], [-1.46, 6.33, 7.59], [-1.47, 9.11, 7.58], [-1.46, 2.56, 6.75], [-1.46, 4.0, 9.52], [-1.46, 1.15, 9.52], [-1.47, 7.74, 9.36], [-2.92, 6.38, 10.25], [-2.93, 9.11, 10.25], [-2.92, 2.58, 10.19], [-0.0, 3.97, 11.95], [-0.0, 1.2, 11.95], [-0.0, 7.74, 11.95], [-1.46, 6.36, 12.79], [-1.46, 9.13, 12.79], [-1.46, 2.58, 12.79], [-1.5, 3.94, 14.53], [-1.48, 1.21, 14.54], [-1.47, 7.72, 14.48], [-2.93, 6.35, 15.28], [-2.95, 9.12, 15.2], [-2.95, 2.59, 15.42], [0.08, 4.06, 17.06], [0.03, 1.3, 17.18], [0.02, 7.72, 16.98], [-1.41, 6.35, 17.72], [-1.45, 9.22, 17.6], [-1.49, 2.8, 17.26], [-8.77, 3.95, 7.09], [-8.77, 1.16, 7.08], [-8.77, 7.72, 7.16], [1.46, 6.33, 7.59], [1.46, 9.11, 7.58], [-10.23, 2.56, 6.75], [-10.23, 4.0, 9.52], [-10.23, 1.15, 9.52], [1.46, 7.74, 9.36], [-0.0, 6.38, 10.25], [-0.01, 9.11, 10.25], [0.0, 2.58, 10.19], [-8.77, 3.97, 11.95], [-8.77, 1.2, 11.95], [-8.77, 7.74, 11.95], [1.46, 6.36, 12.79], [1.46, 9.13, 12.79], [-10.23, 2.58, 12.79], [-10.21, 3.95, 14.49], [-10.26, 1.2, 14.47], [1.51, 7.78, 14.48], [0.02, 6.36, 15.25], [0.0, 9.15, 15.19], [0.01, 2.6, 15.35], [-8.76, 4.0, 17.14], [-8.79, 1.16, 17.01], [-8.82, 7.88, 17.13], [1.48, 6.38, 17.78], [1.32, 9.27, 17.67], [-10.17, 2.62, 17.92], [-1.46, 0.69, 31.47], [-10.89, 1.15, 31.65], [1.86, 8.67, 29.3], [-1.46, 0.68, 29.34], [-1.46, 0.69, 27.04], [-3.72, 0.22, 27.04], [1.86, 8.67, 24.76], [-1.46, 0.69, 24.76], [-1.46, 0.71, 22.44], [1.87, 8.67, 22.43], [1.88, 8.53, 20.17], [-1.47, 0.78, 20.33], [-4.12, 2.56, 31.47], [-1.86, 3.03, 31.65], [-3.72, 0.22, 29.3], [-4.12, 2.56, 29.34], [-4.12, 2.56, 27.04], [-6.38, 2.09, 27.04], [-3.72, 0.22, 24.76], [-4.12, 2.56, 24.76], [-4.11, 2.56, 22.44], [-3.71, 0.22, 22.39], [-3.67, 0.09, 20.0], [-4.14, 2.53, 20.13], [-2.26, 5.38, 31.47], [0.0, 5.85, 31.65], [-1.86, 3.03, 29.3], [-2.26, 5.38, 29.34], [-2.26, 5.38, 27.04], [-4.52, 4.91, 27.04], [-1.86, 3.03, 24.76], [-2.26, 5.38, 24.76], [-2.28, 5.39, 22.49], [-1.88, 3.04, 22.36], [-1.78, 3.06, 20.03], [-2.28, 5.34, 20.35], [-0.4, 8.2, 31.47], [1.86, 8.66, 31.65], [0.0, 5.85, 29.3], [-0.4, 8.19, 29.34], [-0.4, 8.2, 27.04], [-2.66, 7.73, 27.04], [0.0, 5.85, 24.76], [-0.4, 8.2, 24.76], [-0.42, 8.22, 22.51], [-0.01, 5.86, 22.43], [-0.05, 5.86, 20.16], [-0.37, 8.18, 20.39], [-8.64, 1.62, 31.47], [-6.38, 2.09, 31.65], [-5.32, 9.6, 29.3], [-8.64, 1.62, 29.34], [-8.64, 1.63, 27.04], [-10.9, 1.16, 27.04], [-5.31, 9.6, 24.76], [-8.64, 1.63, 24.76], [-8.65, 1.65, 22.5], [-5.31, 9.6, 22.43], [-5.31, 9.62, 20.17], [-8.6, 1.6, 20.32], [-6.78, 4.44, 31.47], [-4.52, 4.91, 31.65], [-6.38, 2.1, 29.3], [-6.78, 4.44, 29.34], [-6.78, 4.44, 27.04], [-9.03, 3.97, 27.04], [-6.38, 2.09, 24.76], [-6.78, 4.44, 24.76], [-6.77, 4.42, 22.47], [-6.37, 2.09, 22.4], [-6.48, 2.05, 20.16], [-6.77, 4.43, 20.31], [-4.92, 7.26, 31.47], [-2.66, 7.73, 31.65], [-4.52, 4.91, 29.3], [-4.91, 7.26, 29.34], [-4.92, 7.26, 27.04], [-7.17, 6.79, 27.04], [-4.52, 4.91, 24.76], [-4.92, 7.26, 24.76], [-4.89, 7.23, 22.51], [-4.51, 4.9, 22.38], [-4.5, 4.97, 20.03], [-4.95, 7.27, 20.37], [-3.05, 10.07, 31.47], [-3.72, 0.22, 31.65], [-2.66, 7.73, 29.3], [-3.05, 10.07, 29.34], [-3.06, 10.07, 27.04], [-5.31, 9.6, 27.04], [-2.66, 7.73, 24.76], [-3.06, 10.07, 24.76], [-3.04, 10.06, 22.5], [-2.66, 7.73, 22.39], [-2.69, 7.77, 19.95], [-3.05, 10.11, 20.38], [0.4, 3.5, 31.47], [-9.03, 3.97, 31.65], [-10.9, 1.16, 29.3], [0.4, 3.5, 29.34], [0.4, 3.5, 27.04], [-1.86, 3.03, 27.04], [-10.9, 1.16, 24.76], [0.4, 3.5, 24.76], [0.39, 3.49, 22.49], [-10.89, 1.16, 22.39], [-10.85, 1.25, 20.01], [0.34, 3.56, 20.32], [-9.43, 6.32, 31.47], [-7.17, 6.79, 31.65], [-9.04, 3.97, 29.3], [-9.43, 6.32, 29.34], [-9.43, 6.32, 27.04], [0.0, 5.85, 27.04], [-9.03, 3.97, 24.76], [-9.43, 6.32, 24.76], [-9.44, 6.28, 22.52], [-9.04, 3.97, 22.39], [-9.09, 3.97, 20.01], [-9.42, 6.32, 20.32], [-7.57, 9.13, 31.47], [-5.31, 9.6, 31.65], [-7.18, 6.79, 29.3], [-7.57, 9.13, 29.34], [-7.57, 9.14, 27.04], [1.86, 8.67, 27.04], [-7.17, 6.79, 24.76], [-7.57, 9.14, 24.76], [-7.58, 9.17, 22.51], [-7.18, 6.78, 22.45], [-7.12, 6.75, 20.18], [-7.56, 9.08, 20.33]], "relaxed_positions_A": [[-5.84, 3.95, 7.09], [-5.84, 1.16, 7.08], [-5.85, 7.72, 7.16], [-7.31, 6.33, 7.59], [-7.31, 9.11, 7.58], [-7.3, 2.56, 6.75], [-7.31, 4.0, 9.52], [-7.3, 1.15, 9.52], [-7.31, 7.74, 9.36], [-8.77, 6.38, 10.25], [-8.78, 9.11, 10.25], [-8.77, 2.58, 10.19], [-5.85, 3.97, 11.95], [-5.85, 1.2, 11.95], [-5.85, 7.74, 11.95], [-7.31, 6.36, 12.79], [-7.31, 9.13, 12.79], [-7.31, 2.58, 12.79], [-7.33, 3.93, 14.52], [-7.18, 1.21, 14.51], [-7.27, 7.72, 14.47], [-8.77, 6.33, 15.24], [-8.67, 9.12, 15.38], [-8.75, 2.49, 15.26], [-5.86, 4.03, 17.07], [-5.72, 1.32, 17.58], [-5.91, 8.08, 17.36], [-7.27, 6.43, 17.58], [-7.55, 9.27, 18.13], [-7.3, 2.62, 17.49], [-2.92, 3.95, 7.09], [-2.92, 1.16, 7.08], [-2.93, 7.72, 7.16], [-4.39, 6.33, 7.59], [-4.39, 9.11, 7.58], [-4.38, 2.56, 6.75], [-4.38, 4.0, 9.52], [-4.38, 1.15, 9.52], [-4.39, 7.74, 9.36], [-5.85, 6.38, 10.25], [-5.85, 9.11, 10.25], [-5.84, 2.58, 10.19], [-2.92, 3.97, 11.95], [-2.92, 1.2, 11.95], [-2.92, 7.74, 11.95], [-4.38, 6.36, 12.79], [-4.38, 9.13, 12.79], [-4.38, 2.58, 12.79], [-4.33, 3.96, 14.5], [-4.38, 1.25, 14.62], [-4.43, 7.77, 14.49], [-5.81, 6.29, 15.19], [-5.9, 9.08, 15.47], [-5.82, 2.65, 15.39], [-3.15, 4.02, 17.45], [-2.97, 1.28, 17.31], [-2.84, 7.7, 17.07], [-4.45, 6.43, 17.66], [-4.2, 9.22, 17.72], [-4.2, 2.54, 18.62], [0.0, 3.95, 7.09], [0.0, 1.16, 7.08], [-0.0, 7.72, 7.16], [-1.46, 6.33, 7.59], [-1.47, 9.11, 7.58], [-1.46, 2.56, 6.75], [-1.46, 4.0, 9.52], [-1.46, 1.15, 9.52], [-1.47, 7.74, 9.36], [-2.92, 6.38, 10.25], [-2.93, 9.11, 10.25], [-2.92, 2.58, 10.19], [0.0, 3.97, 11.95], [0.0, 1.2, 11.95], [0.0, 7.74, 11.95], [-1.46, 6.36, 12.79], [-1.46, 9.13, 12.79], [-1.46, 2.58, 12.79], [-1.44, 3.93, 14.59], [-1.57, 1.18, 14.47], [-1.47, 7.72, 14.47], [-2.92, 6.35, 15.29], [-2.95, 9.14, 15.21], [-2.99, 2.64, 15.52], [-0.18, 3.79, 18.05], [-0.09, 1.25, 16.99], [0.06, 7.67, 16.94], [-1.33, 6.33, 17.71], [-1.37, 9.18, 17.6], [-1.45, 2.93, 16.59], [-8.77, 3.95, 7.09], [-8.77, 1.16, 7.08], [-8.77, 7.72, 7.16], [1.46, 6.33, 7.59], [1.46, 9.11, 7.58], [-10.23, 2.56, 6.75], [-10.23, 4.0, 9.52], [-10.23, 1.15, 9.52], [1.46, 7.74, 9.36], [-0.0, 6.38, 10.25], [-0.01, 9.11, 10.25], [0.0, 2.58, 10.19], [-8.77, 3.97, 11.95], [-8.77, 1.2, 11.95], [-8.77, 7.74, 11.95], [1.46, 6.36, 12.79], [1.46, 9.13, 12.79], [-10.23, 2.58, 12.79], [-10.23, 3.9, 14.55], [-10.25, 1.18, 14.42], [1.53, 7.77, 14.47], [0.04, 6.32, 15.22], [0.02, 9.13, 15.17], [0.01, 2.54, 15.26], [-8.87, 3.92, 17.22], [-8.74, 1.17, 16.99], [-8.83, 7.78, 17.06], [1.52, 6.28, 17.74], [1.34, 9.22, 17.64], [-10.25, 2.45, 17.65], [-1.52, 0.73, 31.47], [-10.95, 1.2, 31.65], [1.8, 8.71, 29.3], [-1.52, 0.73, 29.34], [-1.52, 0.73, 27.04], [-3.78, 0.26, 27.04], [1.8, 8.71, 24.77], [-1.52, 0.73, 24.77], [-1.53, 0.74, 22.47], [1.8, 8.72, 22.44], [1.8, 8.63, 20.18], [-1.49, 0.82, 20.34], [-4.18, 2.61, 31.47], [-1.92, 3.08, 31.65], [-3.78, 0.26, 29.3], [-4.18, 2.61, 29.34], [-4.18, 2.61, 27.04], [-6.44, 2.14, 27.04], [-3.78, 0.26, 24.77], [-4.18, 2.61, 24.77], [-4.17, 2.61, 22.46], [-3.78, 0.26, 22.4], [-3.8, 0.11, 20.03], [-4.2, 2.6, 20.12], [-2.32, 5.42, 31.47], [-0.06, 5.89, 31.65], [-1.92, 3.08, 29.3], [-2.32, 5.42, 29.34], [-2.32, 5.43, 27.04], [-4.58, 4.96, 27.04], [-1.92, 3.08, 24.77], [-2.32, 5.43, 24.77], [-2.33, 5.42, 22.49], [-1.93, 3.08, 22.37], [-1.9, 3.04, 20.05], [-2.39, 5.44, 20.4], [-0.46, 8.24, 31.47], [1.8, 8.71, 31.65], [-0.06, 5.9, 29.3], [-0.46, 8.24, 29.34], [-0.46, 8.24, 27.04], [-2.72, 7.77, 27.04], [-0.06, 5.89, 24.77], [-0.46, 8.24, 24.77], [-0.48, 8.26, 22.52], [-0.07, 5.89, 22.43], [-0.1, 5.95, 20.15], [-0.43, 8.21, 20.4], [-8.7, 1.67, 31.47], [-6.44, 2.14, 31.65], [-5.38, 9.65, 29.3], [-8.7, 1.67, 29.34], [-8.7, 1.67, 27.04], [-10.96, 1.2, 27.04], [-5.38, 9.65, 24.77], [-8.7, 1.67, 24.77], [-8.71, 1.71, 22.5], [-5.37, 9.66, 22.44], [-5.35, 9.61, 20.16], [-8.68, 1.7, 20.31], [-6.84, 4.49, 31.47], [-4.58, 4.95, 31.65], [-6.44, 2.14, 29.3], [-6.84, 4.48, 29.34], [-6.84, 4.49, 27.04], [-9.1, 4.02, 27.04], [-6.44, 2.14, 24.77], [-6.84, 4.49, 24.77], [-6.83, 4.48, 22.5], [-6.44, 2.13, 22.41], [-6.53, 2.14, 20.17], [-6.86, 4.48, 20.35], [-4.98, 7.3, 31.47], [-2.72, 7.77, 31.65], [-4.58, 4.96, 29.3], [-4.98, 7.3, 29.34], [-4.98, 7.3, 27.04], [-7.24, 6.83, 27.04], [-4.58, 4.96, 24.77], [-4.98, 7.3, 24.77], [-4.95, 7.27, 22.52], [-4.58, 4.95, 22.41], [-4.56, 5.05, 20.03], [-5.03, 7.34, 20.4], [-3.12, 10.12, 31.47], [-3.78, 0.26, 31.65], [-2.72, 7.77, 29.3], [-3.12, 10.12, 29.34], [-3.12, 10.12, 27.04], [-5.38, 9.65, 27.04], [-2.72, 7.77, 24.77], [-3.12, 10.12, 24.77], [-3.11, 10.11, 22.5], [-2.72, 7.77, 22.44], [-2.74, 7.78, 19.89], [-3.09, 10.11, 20.41], [0.34, 3.55, 31.47], [-9.09, 4.02, 31.65], [-10.96, 1.2, 29.3], [0.34, 3.55, 29.34], [0.34, 3.55, 27.04], [-1.92, 3.08, 27.04], [-10.96, 1.2, 24.77], [0.34, 3.55, 24.77], [0.33, 3.53, 22.5], [-10.95, 1.21, 22.39], [-10.94, 1.22, 20.07], [0.37, 3.59, 20.33], [-9.49, 6.36, 31.47], [-7.23, 6.83, 31.65], [-9.1, 4.02, 29.3], [-9.49, 6.36, 29.34], [-9.49, 6.36, 27.04], [-0.06, 5.89, 27.04], [-9.1, 4.02, 24.77], [-9.49, 6.36, 24.77], [-9.5, 6.33, 22.53], [-9.1, 4.03, 22.41], [-9.1, 4.05, 20.04], [-9.48, 6.41, 20.36], [-7.63, 9.18, 31.47], [-5.37, 9.65, 31.65], [-7.24, 6.83, 29.3], [-7.63, 9.18, 29.34], [-7.63, 9.18, 27.04], [1.8, 8.71, 27.04], [-7.24, 6.83, 24.77], [-7.63, 9.18, 24.77], [-7.63, 9.21, 22.52], [-7.24, 6.83, 22.47], [-7.22, 6.82, 20.2], [-7.62, 9.18, 20.3]], "largest_force_eV_per_A": 0.053}, "notes_on_the_results": {"warnings": ["The joined cell has rearranged, moving an atom of B in Pt₂B by 1.3 Å, and another search could end elsewhere."]}, "run_times": ["structure search with the learned potential PET-MAD and D3 (252 atoms): 407 s on 16 vCPUs (AMD EPYC).", "r²SCAN+rVV10 relaxation of a slab in our DFT code, 3 runs (120 to 252 atoms): 114 to 2,895 s each on 16 vCPUs (AMD EPYC, Intel Xeon).", "r²SCAN+rVV10 single point of a slab in our DFT code (252 atoms): 395 s on 60 vCPUs (AMD EPYC).", "r²SCAN+rVV10 single point of a slab in our DFT code, 2 runs (120 to 132 atoms): 132 to 177 s each on 16 vCPUs (AMD EPYC)."]}